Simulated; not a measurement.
{"formula": "C32H36N8O2Tl2", "space_group": "P-1", "property": "spin–orbit splittings at the band edges", "method": {"name": "r²SCAN with spin–orbit coupling", "program": "dft", "known_error": "In our tests on 11 semiconductors with no atom heavier than tellurium, r²SCAN's split-off energies were typically 5% under the measured ones (in Carrier and Wei, arXiv:cond-mat/0403409), while its gaps are usually too narrow, and its spin splittings have had only one test against measurement (Sakano et al., arXiv:1205.3005)."}, "notes": ["The bands, and so the gap, were made self-consistent with spin–orbit coupling, with no atom moved.", "The crystal has an inversion, which with time reversal keeps every level twofold, so no band's spins are split.", "Coordinates of k are in the reciprocal axes of the conventional cell.", "The remaining notes are on the crystal's structure and ground state.", "The gap in r²SCAN+rVV10 is typically 20 to 30% too narrow, by our tests."], "values": {"r²SCAN_gap_without_the_coupling_eV": 4.6, "r²SCAN_gap_with_the_coupling_eV": 4.56, "valence_top_at": "near k = (0.46, −0.33, 0.25)", "conduction_bottom_at": "zone-boundary point k = (0, 0, 0.5)", "valence_spin_splitting_meV": 0, "valence_spin_splitting_coefficient_α_eV_Å": 0, "conduction_spin_splitting_meV": 0, "conduction_spin_splitting_coefficient_α_eV_Å": 0}, "structure": {"cell": {"a": 7.513, "b": 9.593, "c": 11.273, "alpha": 108.42, "beta": 97.54, "gamma": 91.74}, "sites": [["Tl", "2i", 0.2405, 0.0822, 0.4046], ["C", "2i", 0.0016, 0.8092, 0.0178], ["C", "2i", 0.0414, 0.9242, 0.1318], ["C", "2i", 0.0853, 0.6786, 0.0008], ["C", "2i", 0.1025, 0.461, 0.3537], ["C", "2i", 0.1656, 0.9089, 0.2292], ["C", "2i", 0.2079, 0.6627, 0.0986], ["C", "2i", 0.2328, 0.2484, 0.6855], ["C", "2i", 0.2491, 0.7776, 0.2125], ["C", "2i", 0.281, 0.3591, 0.8012], ["C", "2i", 0.3016, 0.2572, 0.5791], ["C", "2i", 0.3518, 0.8633, 0.709], ["C", "2i", 0.3961, 0.4794, 0.8101], ["C", "2i", 0.4179, 0.377, 0.5884], ["C", "2i", 0.4452, 0.8579, 0.8317], ["C", "2i", 0.4643, 0.4887, 0.7037], ["C", "2i", 0.4581, 0.0064, 0.937], ["O", "2i", 0.1264, 0.3083, 0.296], ["N", "2i", 0.1431, 0.8598, 0.5596], ["N", "2i", 0.1748, 0.8337, 0.6699], ["N", "2i", 0.2953, 0.9019, 0.5323], ["N", "2i", 0.429, 0.9062, 0.6247], ["H", "2i", 0.0265, 0.9754, 0.8556], ["H", "2i", 0.04, 0.521, 0.643], ["H", "2i", 0.0121, 0.2549, 0.2968], ["H", "2i", 0.0539, 0.5894, 0.9119], ["H", "2i", 0.0952, 0.1799, 0.0584], ["H", "2i", 0.1537, 0.5246, 0.2987], ["H", "2i", 0.1753, 0.5024, 0.4504], ["H", "2i", 0.1416, 0.156, 0.6798], ["H", "2i", 0.2274, 0.3504, 0.8836], ["H", "2i", 0.2723, 0.5606, 0.087], ["H", "2i", 0.346, 0.7637, 0.2874], ["H", "2i", 0.3234, 0.0457, 0.9442], ["H", "2i", 0.3703, 0.776, 0.8585], ["H", "2i", 0.4334, 0.5656, 0.9004], ["H", "2i", 0.4193, 0.1782, 0.1793], ["H", "2i", 0.4752, 0.3831, 0.5064], ["H", "2i", 0.4438, 0.4188, 0.2894], ["H", "2i", 0.4621, 0.9118, 0.0874]], "relaxed_in": "r²SCAN+rVV10", "starting_structure": "a measured one from the Crystallography Open Database"}, "ground_state": {"method": "r²SCAN+rVV10", "program": "dft", "energy_above_hull_meV_per_atom": 246, "magnetic_order": "none"}, "notes_on_the_results": {"notes": ["Without the coupling, the conduction edge at the zone-boundary point k = (0, 0, 0.5) has three levels within 212 meV. With it, the second pair of levels there lies 172 meV higher than the first, and the third 247 meV higher. The closest fit to one threefold level has a split-off energy of 109 meV. That doesn't count as a value, since without the coupling another level lies only 51 meV beyond them, and may be among those pairs.", "Without the coupling, the valence edge isn't a threefold level that lies clear of the other bands, so it gets no split-off energy."]}, "run_times": {"this_property": ["r²SCAN single point, 2 runs (80 atoms): 15 s (18 k-points) and 26 s (54 k-points) on 16 vCPUs (AMD EPYC).", "r²SCAN single point with band energies, 2 runs (80 atoms, 18 k-points): 38 s (bands at 59 k-points) and 39 s (bands at 69 k-points) on 16 vCPUs (AMD EPYC).", "r²SCAN+SOC single point with band energies (80 atoms, 18 k-points, with a search for the band edges over many further k-points): 46 s on 16 vCPUs (AMD EPYC).", "Together these used 44 vCPU-minutes."]}}